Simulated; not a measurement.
{"formula": "PbHoCuSe3", "space_group": "Pnma", "property": "elastic stiffness", "method": {"name": "r²SCAN, from the stresses under strains of about 1% with the atoms relaxed, at 0 K", "program": "our DFT code", "known_error": "In our tests of r²SCAN on semiconductors and insulators without moments, the bulk modulus was typically 6% from the measured one (167 crystals), and the shear modulus 4%, mostly too high (57)."}, "notes": ["The constants are the independent ones, in Voigt's notation, with x along a and y in the plane of a and b.", "The first three moduli are a polycrystal's, as Hill's means of Reuss's and Voigt's bounds, and they give the sound speeds and the Debye temperature. The hydrostatic bulk modulus is a single crystal's, in the limit of zero pressure. The minimum conductivity is Cahill's estimate of what vibrations alone would carry in the same solid fully disordered, at high temperature, and isn't the crystal's.", "An elastically stable crystal can still have unstable vibrations.", "With 4f held in the core, any softening from those electrons' order or their response to a strain is left out. In our tests on 19 such crystals of trivalent lanthanides, eight of them elements, the bulk modulus was typically 4% from the measured one.", "The values leave out spin–orbit coupling.", "The remaining notes are on the crystal's structure and ground state.", "Ho is calculated as trivalent, with its 4f electrons held in the core, so their moment and levels are left out. Its PAW file is pslibrary's, regenerated with an added f projector that was set by agreement with VASP.", "r²SCAN puts Cu's and Ag's filled d levels too high, so such a compound's gap is typically 0.6 to 1.1 eV too narrow, and can close.", "With spin–orbit coupling a gap in r²SCAN is usually too narrow, so it needn't be nearer the real one than the gap without.", "The ground state's values with spin–orbit coupling are our DFT code's without it, plus the changes that VASP finds in r²SCAN, since our DFT code can't add it with our PAW files that hold 4f electrons in the core."], "caution": "The crystal's structure or ground state is in some doubt; see the notes after the results.", "values": {"bulk_modulus_GPa": 52.7, "shear_modulus_GPa": 26.1, "young_modulus_GPa": 67.1, "poisson_ratio": 0.29, "elastically_stable": true, "elastic_constants_GPa": {"C11": 98.5, "C12": 24.0, "C13": 34.5, "C22": 112, "C23": 37.1, "C33": 75.6, "C44": 33.1, "C55": 15.2, "C66": 26.1}, "density_g_per_cm3": 7.72, "hydrostatic_bulk_modulus_GPa": 52.4, "bulk_modulus_bounds_GPa": [52.4, 53.0], "shear_modulus_bounds_GPa": [24.6, 27.6], "universal_anisotropy_index": 0.62, "bulk_over_shear_modulus": 2.02, "young_moduli_along_x_y_z_GPa": [82.2, 93.0, 55.7], "linear_compressibilities_along_x_y_z_per_TPa": [6.14, 4.98, 7.98], "longitudinal_sound_speed_km_per_s": 3.36, "transverse_sound_speed_km_per_s": 1.84, "mean_sound_speed_km_per_s": 2.05, "debye_temperature_K": 211, "minimum_lattice_thermal_conductivity_W_per_m_K": 0.47}, "measured": ["Measured on CuHoPbSe3 (orthorhombic): density 7.806 g/cm³ (X-ray).", "Measured on CuHoPbSe3 (orthorhombic): density 7.827 g/cm³ (X-ray)."], "structure": {"cell": {"a": 10.564, "b": 4.041, "c": 13.549}, "sites": [["Pb", "4c", 0.2231, 0.25, 0.0042], ["Ho", "4c", 0.4799, 0.25, 0.2432], ["Cu", "4c", 0.2638, 0.25, 0.7212], ["Se", "4c", 0.0873, 0.25, 0.6073], ["Se", "4c", 0.2336, 0.25, 0.329], ["Se", "4c", 0.4534, 0.25, 0.6158]], "relaxed_in": "r²SCAN", "starting_structure": "a calculated one from the Materials Project"}, "ground_state": {"method": "r²SCAN", "program": "our DFT code", "energy_above_hull_meV_per_atom": 0, "magnetic_order_without_4f_moments": "none"}, "notes_on_the_results": {"notes": ["The remaining notes are on the crystal's structure and ground state.", "The ground state's band edges weren't searched for again with spin–orbit coupling, so its gap with that may be too wide."]}, "run_times": {"this_property": ["Our DFT code, r²SCAN relaxation in a fixed cell for the elastic constants, 7 runs (24 atoms, 40 k-points): from 31 s (6 steps) to 2.4 min (8 steps) on 16 vCPUs, summing to 10 min."]}}